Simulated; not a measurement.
{"defect": "Ga in place of Si", "place": "6.0 Å into the amorphous SiO₂ from interface 1, the metal face, (0001), of Al₀.₂₅Ga₀.₇₅N under SiO₂", "stack": "SiO₂ on the polar faces of Al₀.₂₅Ga₀.₇₅N", "series": ["Ga on the Si site of amorphous SiO₂ in a stack of SiO₂ on the polar faces of Al₀.₂₅Ga₀.₇₅N, by its depth at interface 1, the metal face, (0001), of Al₀.₂₅Ga₀.₇₅N under SiO₂"], "model": "The clean cell has 266 atoms and is 11.5 × 11.5 Å in the plane. It repeats 12 Å of Al₀.₂₅Ga₀.₇₅N and 13 Å of amorphous SiO₂, with no vacuum. In the plane the Al₀.₂₅Ga₀.₇₅N has r²SCAN's lattice constant of GaN (a = 3.184 Å). About a quarter of each plane's cations are Al, at random, but its band edges are an ordered alloy's. The film is one small, fully bonded network of about 2.3 g/cm³, which stands in for the glass. Interface 1 has nine Ga–O and three Al–O bonds to the film. Interface 2 has seven N–Si and four N–Ga bonds to the film, with four Ga atoms in the film beside it. Both faces' bonding was chosen by counting electrons, to fill every bond and to offset the crystal's polarisation. The cell has one threefold Al atom and three threefold O atoms. The cell began with the bonds of a model of SiO₂ on the polar faces of GaN. That is one of 48 networks that were annealed by switching bonds under a model of springs, with six H atoms on chosen sorts of site. The learned potential PET-MAD relaxed the lowest, and r²SCAN chose among eight for a low energy, a clean gap, a small field in the channel and a usual density. The cell was aged until 47 anneals and pushes with PET-MAD proposed nothing that r²SCAN put 0.01 eV lower. r²SCAN then relaxed its atoms and its period. A real interface has many local structures, and this is only one.", "method": "Plane-wave PAW DFT in our DFT code, with waves that fade out about a cutoff of 510 eV and end at 561, the one k-point (¼, ¼, ¼) and 0.01 eV of Gaussian smearing. The meta-GGA r²SCAN and the screened hybrid HSE06 each relaxed all the atoms, at a fixed lattice. The learned potential PET-MAD, which knows no charge, relaxed 48 starts near this site and proposed 10 forms. Rough neutral single points, and then the relaxed states' orbitals, suggested which charges could be stable with the Fermi level between about -1.0 and 5.3 eV on HSE06's scale below. No charge past ±4 was tried, nor past ±2 in a cell that differs from the clean one only by an O atom or an added H. r²SCAN relaxed the likeliest forms, and some that were built by rule, with the charge +3, +2, +1, 0 or −1. In each charge that it held, it also relaxed any new form among the lowest two that another learned potential found from those forms and 32 or more distortions. That search had two rounds, whose starts and forms are counted together, repeats included. The second had more and other distortions, and handed up to twice as many forms to r²SCAN. HSE06 relaxed the lowest of them and further starts, with the charge +1, 0 or −1. Each charge's lowest state was then solved again, in every functional, with a free spin and a search for lower electronic states. A charge counts only if it stays at the defect. Its periodic images are removed by this study's own solution of Komsa and Pasquarello's model, with a Gaussian charge and a fitted dipole between layers of calculated permittivity, lined up at the far atoms. As a check, HSE06 relaxed each state again in a cell of twice the area, without that search. A layer's band edges are calculated apart, in the same functional on a k-mesh, and lined up by the potential at its inner atoms. They are the bulk material's, and lack a thin layer's confinement, though a monolayer's are those of the lone sheet. A crystal's have r²SCAN's shift from spin–orbit coupling, which nothing else has, and a glass's lie in the tails of its bands. No energy has vibrations or temperature.", "known_errors": "Against 10 measured levels of dangling bonds at Si and SiC under SiO₂, HSE06 was 0.58 eV off on average (28% of the gap). That failed our check, as it did no better between like cases than predicting no change. On Si its +1/0 levels were on average 0.31 eV too low (28%), and its 0/−1 levels 0.13 eV too high (12%). On SiC those of a C adatom over a second-layer C, which may not be the measured centre, were 2.01 eV too high (62%). On the hollow site, which was tried afterwards, its +1/0 level was 0.43 eV too low (13%), and its 0/−1 level 0.92 eV too high (28%). Against 46 measured levels of main-group defects in bulk crystals, placed in the middle of such stacks' channels, HSE06 gave a value for 43, and was 0.13 eV off on average (7% of the gap). That missed our marks, but beat predicting no change between like cases. Against 24 measured levels of transition metals placed likewise, HSE06 was 0.18 eV off on average (13% of the gap). That passed our check. Against 9 measured levels in insulators, which are less surely assigned, HSE06 gave a value for 7, and was 0.54 eV off on average (8% of the insulator's calculated gap), mostly too low. That missed our marks, but beat predicting no change between like cases. Against 36 measured valence offsets at insulators, HSE06 was 0.73 eV off on average (36% of their size), mostly too low. That missed our marks, but beat predicting no change between like cases. HSE06's isotropic hyperfine couplings were a median of 22% from 9 measured ones. That missed our marks, but beat predicting no change between like cases. This stack's HSE06 barrier for holes from Al₀.₂₅Ga₀.₇₅N into amorphous SiO₂, at its (0001) face, is 2.27 eV (70%) under one laboratory's measurement. A 4×4 k-mesh moved r²SCAN's formation energies of seven defects by up to 0.03 eV (about 1%) in a stack on Si that is 12 Å wide, and a Si vacancy's by 0.18 eV (about 5%) in one of 11 Å. The search for forms had one round unless the method says two, and it can miss a lower one, above all in a glass. After one round, a harder search put some charge over 0.1 eV lower in r²SCAN in 18 of 70 random defects, by 0.55 eV on average (19% of those formation energies) and up to 1.3. After two, a third round did so in 8 of 50 others, by 0.47 eV on average (23% of those formation energies) and up to 1.0. A state with fewer than two unpaired electrons had our DFT code's light search for lower electronic states, and its standard one lowered none of 180 such states. In 139 defects, VASP's r²SCAN levels on the same structures differed by 0.02 eV on average (0.8% of the first layer's HSE06 gap).", "notes": ["In HSE06 these atoms have left their sites in the clean stack, by up to 1.6 Å: in charge −1, O151 and O225. The energies and levels of such a charge include that rearrangement.", "In charge −1 the atoms ended in different forms in HSE06 and r²SCAN, so part of their difference is one of structure.", "In HSE06's charge +1 the stack's own anions have bonded to each other (O214–O242), which takes two holes. A level that makes such a bond may be the stack's own, and the search reaches it beside only some defects.", "The defect may have further levels in its own layer's wider gap, since a charge whose orbital lies in the bands of Al₀.₂₅Ga₀.₇₅N can't be kept on it here."], "conventions": "Edges, levels and orbitals count from each functional's own valence edge of Al₀.₂₅Ga₀.₇₅N, where that layer comes nearest to the defect. A formation energy has the Fermi level there, and exchanges atoms with α-Ga and Si. A solid element has its r²SCAN structure, a dense k-mesh, and no spin unless it's Cr, Mn, Fe, Co or Ni. A hybrid's energy for a metal is a doubtful zero, as the program often warned there of an unstable state, and its search lowered Co and Ni by 0.1 to 0.3 eV an atom. Atoms keep their numbers in the clean stack. The near atoms' places count from the defect's centre, with z across the layers. Each is at its periodic image nearest that, so a bond may cross the cell's edge. An IAO charge is an atom's charge in our DFT code's intrinsic atomic orbitals. A distortion includes any shift of whole layers against each other, which so small a cell can exaggerate.", "the_site_in_the_clean_stack_in_HSE06": {"atoms": [{"atom": "Si195", "bonds_angstrom": ["O 1.603", "O 1.628", "O 1.630", "O 1.635"], "bond_angles_degrees": [106.8, 107.1, 107.8, 108.3, 111.4, 115.6], "iao_charge": 1.85}]}, "band_edges_eV": {"HSE06": {"Al₀.₂₅Ga₀.₇₅N": {"valence": 0.0, "conduction": 3.72}, "amorphous SiO₂": {"valence": -1.03, "conduction": 6.45}}, "HISS": {"Al₀.₂₅Ga₀.₇₅N": {"valence": 0.0, "conduction": 4.6}, "amorphous SiO₂": {"valence": -1.26, "conduction": 7.28}}, "TASK": {"Al₀.₂₅Ga₀.₇₅N": {"valence": 0.0, "conduction": 3.68}, "amorphous SiO₂": {"valence": -0.91, "conduction": 7.58}}, "r²SCAN": {"Al₀.₂₅Ga₀.₇₅N": {"valence": 0.0, "conduction": 2.9}, "amorphous SiO₂": {"valence": -0.74, "conduction": 5.62}}, "G₀W₀ from HSE06, in the bulk crystal, on HSE06's scale, with no like correction to the defect's levels": {"known_error": "G₀W₀'s edges aren't shown to be better than the hybrids'. It has no vertex terms or vibrations, its gap of Si is 1.41 eV, or 26% over the 1.12 measured at room temperature, and a start from r²SCAN made seven crystals' gaps 6 to 15% narrower.", "Al₀.₂₅Ga₀.₇₅N": {"valence": -0.83, "conduction": 3.65}}}, "lowest held charges as the Fermi level rises through the gap of Al₀.₂₅Ga₀.₇₅N": {"HSE06": ["+1", "0", "−1"], "HISS": ["+1", "0", "−1"], "TASK": ["−1"], "r²SCAN": ["0", "−1"]}, "charge_transition_levels": [{"charges": "+1/0", "eV": {"HSE06": 0.29, "HISS": 0.72, "TASK": -0.85}, "against Al₀.₂₅Ga₀.₇₅N": {"in the gap": ["HSE06", "HISS"], "under the valence edge": ["TASK"]}, "in_HSE06": {"both_charges_can_be_the_lowest": true, "that without the shift of the whole Al₀.₂₅Ga₀.₇₅N against the rest": 5.3, "note": "The two charges differ in their bonds, so the distortion and any relaxation energy include that rebonding, which may have a barrier.", "from the edges of Al₀.₂₅Ga₀.₇₅N, eV": {"over_valence": 0.29, "under_conduction": 3.43}, "from the edges of amorphous SiO₂, eV": {"over_valence": 1.31, "under_conduction": 6.16}, "eV in a cell of twice the area": 0.17}}, {"charges": "0/−1", "eV": {"HSE06": 0.68, "HISS": 1.0, "TASK": -0.03, "r²SCAN": 0.32}, "against Al₀.₂₅Ga₀.₇₅N": {"in the gap": ["HSE06", "HISS", "r²SCAN"], "under the valence edge": ["TASK"]}, "in_HSE06": {"both_charges_can_be_the_lowest": true, "note": "The two charges differ in their bonds, so the distortion and any relaxation energy include that rebonding, which may have a barrier.", "from the edges of Al₀.₂₅Ga₀.₇₅N, eV": {"over_valence": 0.68, "under_conduction": 3.04}, "from the edges of amorphous SiO₂, eV": {"over_valence": 1.71, "under_conduction": 5.77}, "at the fixed atoms of charge 0": {"vertical_level_eV": 2.47, "relaxation_energy_eV": 1.79}, "eV in a cell of twice the area": 0.68}}], "U = E(q+1) + E(q−1) − 2E(q), in eV, by q": {"0": {"HSE06": 0.39, "HISS": 0.28, "TASK": 0.83}}, "charge_states": [{"charge": "+1", "formation_energy_eV": {"HSE06": 5.44, "HISS": 5.36}, "in_HSE06": {"net_spin_moment_mu_B": 0, "atoms": [{"atom": "Ga267", "bonds_angstrom": {"O230": 1.734, "O256": 1.756, "O220": 1.793}, "bond_angles_degrees": [109.4, 116.4, 132.1], "iao_charge": 1.31}], "new_bonds_angstrom": {"O214–O242": 1.44, "O220–Ga267": 1.79, "O230–Ga267": 1.73, "O256–Ga267": 1.76}, "largest_move_of_a_host_atom_angstrom": {"within 5 Å": 1.05, "beyond": 0.32}, "included_correction_for_periodic_images_eV": 0.04, "near_atoms_angstrom": {"Ga267": [0.17, 0.02, 0.21], "O230": [-0.43, -1.49, 0.8], "O256": [-0.71, 1.33, 0.97], "O220": [1.73, -0.03, -0.68], "O214": [-0.53, 0.55, -2.17], "Si189": [1.95, -0.22, -2.23], "Si177": [-0.84, 2.9, 0.67], "O242": [0.67, 0.87, -2.9], "Si194": [-0.76, -3.04, 0.78], "O239": [0.14, 3.19, -0.6], "O262": [-2.84, 1.25, -1.16], "Si180": [-1.99, 1.39, -2.53], "O228": [1.4, -1.61, -2.83], "O211": [-0.13, -3.69, -0.6], "O232": [-2.35, 3.39, 0.21], "O257": [-0.34, 3.72, 1.96], "O233": [-1.56, 2.96, -2.59]}}, "change of HSE06's formation energy in a cell of twice the area, eV": 0.09}, {"charge": "0", "formation_energy_eV": {"HSE06": 5.72, "HISS": 6.07, "r²SCAN": 5.56}, "in_HSE06": {"net_spin_moment_mu_B": 1, "atoms": [{"atom": "Ga267", "bonds_angstrom": {"O230": 1.763, "O256": 1.795, "O220": 1.81, "O214": 2.024}, "bond_angles_degrees": [95.2, 101.8, 105.4, 107.9, 113.1, 130.3], "iao_charge": 1.26}, {"atom": "O214", "bonds_angstrom": {"Si180": 1.671, "Ga267": 2.024}, "bond_angles_degrees": [133.4], "iao_charge": -0.53, "iao_charge_in_the_clean_stack": -0.92}], "new_bonds_angstrom": {"O214–Ga267": 2.02, "O220–Ga267": 1.81, "O230–Ga267": 1.76, "O256–Ga267": 1.79}, "largest_move_of_a_host_atom_angstrom": {"within 5 Å": 0.38, "beyond": 0.17}, "hirshfeld_spins": {"O214": 0.66, "O242": 0.22}, "hyperfine_couplings_MHz": [{"atom": "O214", "isotope": "O-17", "isotropic": -80.3, "principal_values": [-306.7, 32.1, 33.6]}, {"atom": "O242", "isotope": "O-17", "isotropic": -100.8, "principal_values": [-181.7, -60.5, -60.1]}, {"atom": "Ga267", "isotope": "Ga-69", "isotropic": -28.0, "principal_values": [-29.1, -28.1, -26.9]}, {"atom": "Si180", "isotope": "Si-29", "isotropic": 26.3, "principal_values": [24.4, 26.9, 27.5]}], "localised_orbitals": [{"eV": 1.63, "spin": "down", "filling": 0.0, "share_on_the_near_atoms": 0.93, "largest_shares": {"O214": 0.63, "O242": 0.21}}], "included_correction_for_periodic_images_eV": 0.0, "near_atoms_angstrom": {"Ga267": [0.0, 0.0, 0.0], "O230": [-0.49, -1.53, 0.72], "O256": [-0.82, 1.27, 0.97], "O220": [1.67, -0.04, -0.69], "O214": [-0.93, 0.18, -1.79], "Si189": [1.89, -0.16, -2.26], "Si177": [-0.91, 2.83, 0.67], "O239": [0.13, 3.11, -0.56], "O242": [0.82, 0.87, -2.98], "Si194": [-0.79, -3.08, 0.72], "Si180": [-2.12, 1.19, -2.37], "O228": [1.43, -1.63, -2.83], "O262": [-3.2, 1.24, -1.16], "O211": [-0.16, -3.78, -0.63], "O233": [-1.56, 2.71, -2.51], "O232": [-2.4, 3.36, 0.17], "O257": [-0.41, 3.67, 1.96]}}, "change of HSE06's formation energy in a cell of twice the area, eV": -0.02}, {"charge": "−1", "formation_energy_eV": {"HSE06": 6.4, "HISS": 7.07, "r²SCAN": 5.87}, "in_HSE06": {"net_spin_moment_mu_B": 0, "atoms": [{"atom": "Ga267", "bonds_angstrom": {"O230": 1.757, "O220": 1.784, "O214": 1.85, "O256": 2.084}, "bond_angles_degrees": [77.7, 105.4, 113.3, 113.7, 118.0, 120.1], "iao_charge": 1.25}, {"atom": "Ga140", "bonds_angstrom": {"O225": 1.812, "N124": 1.97, "N127": 1.978, "N128": 1.988}, "bond_angles_degrees": [107.1, 107.1, 107.7, 108.4, 108.5, 117.7], "iao_charge": 0.96, "iao_charge_in_the_clean_stack": 0.97}, {"atom": "O151", "bonds_angstrom": {"Si191": 1.61, "Ga137": 1.794}, "bond_angles_degrees": [130.6], "iao_charge": -0.88, "iao_charge_in_the_clean_stack": -0.82}, {"atom": "Si180", "bonds_angstrom": {"O214": 1.578, "O262": 1.603, "O233": 1.642, "O256": 1.75}, "bond_angles_degrees": [96.0, 103.4, 104.7, 104.9, 116.5, 128.2], "iao_charge": 1.79, "iao_charge_in_the_clean_stack": 1.82}, {"atom": "O225", "bonds_angstrom": {"Si191": 1.612, "Ga140": 1.812}, "bond_angles_degrees": [131.3], "iao_charge": -0.87, "iao_charge_in_the_clean_stack": -0.9}], "new_bonds_angstrom": {"Ga140–O225": 1.81, "Si180–O256": 1.75, "O214–Ga267": 1.85, "O220–Ga267": 1.78, "O230–Ga267": 1.76, "O256–Ga267": 2.08}, "broken_bonds_angstrom": {"Ga140–O151": 3.42, "Si180–O225": 4.11}, "largest_move_of_a_host_atom_angstrom": {"within 5 Å": 0.93, "beyond": 1.64}, "included_correction_for_periodic_images_eV": -0.01, "near_atoms_angstrom": {"Ga267": [0.03, -0.35, -0.31], "O256": [-0.99, 1.42, 0.15], "O230": [-0.39, -1.47, 0.98], "O220": [1.73, -0.09, -0.75], "O214": [-1.15, -0.19, -1.73], "Si180": [-1.68, 1.27, -1.45], "Si189": [1.94, -0.09, -2.35], "Si177": [-0.9, 3.03, 0.53], "Si194": [-0.79, -3.01, 0.85], "O242": [0.97, 1.02, -2.98], "O239": [0.31, 3.51, -0.44], "O228": [1.43, -1.56, -2.87], "O211": [-0.17, -3.64, -0.55], "O233": [-1.27, 2.67, -2.21], "O262": [-3.26, 1.42, -1.23], "O257": [-0.41, 3.41, 2.01], "O232": [-2.41, 3.55, 0.13], "O225": [-3.49, -0.22, -4.83], "Si191": [-4.47, -1.18, -3.98], "Ga140": [-3.35, 0.07, -6.61], "O151": [-5.38, -2.11, -4.92], "N127": [-1.98, -1.16, -7.33], "N128": [-2.89, 1.9, -7.22], "Ga137": [-5.52, -2.17, -6.71], "N124": [-5.09, -0.41, -7.41]}}, "change of HSE06's formation energy in a cell of twice the area, eV": -0.02, "higher_forms_without_the_electronic_search": {"HSE06": [{"eV_higher": 0.05, "net_spin_moment_mu_B": 0, "new_bonds_angstrom": {"O214–Ga267": 1.84, "O220–Ga267": 1.84, "O230–Ga267": 1.79, "O256–Ga267": 1.84}}]}}], "to_add_to_HSE06's_formation_energies_eV": {"with Si from amorphous SiO₂ that is in equilibrium with the element O": -8.58}, "charges_tried_and_not_held": {"r²SCAN": {"+3": "a hole lay in the stack's own filled states, wholly or in part", "+2": "a hole lay in the stack's own filled states, wholly or in part", "+1": "a hole lay in the stack's own filled states, wholly or in part"}}, "agreement_of_the_functionals": {"formation_energies_of_one_sign": "3 of 3"}, "run_times": ["r²SCAN relaxation in our DFT code (266 atoms): 43 s on 16 vCPUs (AMD EPYC).", "search of the defect's forms with the learned potential PET-MAD, 2 runs (266 atoms): 123 to 324 s each on 16 vCPUs (AMD EPYC, Intel Xeon).", "r²SCAN single point with a search for lower states in our DFT code (266 atoms): 146 s on 16 vCPUs (AMD EPYC).", "r²SCAN rough single points on the proposed forms in our DFT code, 4 runs (266 atoms): 50 to 188 s each on 16 vCPUs (AMD EPYC 9755, Intel Xeon 6975P-C).", "r²SCAN relaxation in our DFT code, 21 runs (266 atoms): 13 to 62 s each on one H100.", "relaxations with a learned potential, and not DFT, 4 runs (266 atoms): 4 to 12 s each on one shared H100.", "r²SCAN single point with a search for lower states in our DFT code, 2 runs (266 atoms): 15 to 16 s each on one H100.", "HSE06 relaxation in our DFT code, 8 runs (266 to 532 atoms): 20 to 103 s each on one H100.", "HSE06 single point with a search for lower states in our DFT code (266 atoms): 35 s on one H200.", "HSE06 single point with a search for lower states in our DFT code, 4 runs (266 atoms): 39 to 50 s each on one H100.", "HISS single point with a search for lower states in our DFT code, 4 runs (266 atoms): 52 to 75 s each on one H100.", "TASK single point with a search for lower states in our DFT code, 3 runs (266 atoms): 13 to 16 s each on one H100.", "TASK single point with a search for lower states in our DFT code (266 atoms): 122 s on 16 vCPUs (AMD EPYC).", "HSE06 relaxation in our DFT code (532 atoms): 41 s on one H200."]}